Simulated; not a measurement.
{"material": "amorphous SiO₂/largely crystalline HfO₂ with an oxide layer of 50% Nb and 50% Zr", "family": "dipole layers between amorphous silica and largely crystalline hafnia", "design": {"dopant": "Nb", "codopant": "Zr", "share": 50}, "added_cations_1e14_per_cm2": {"Nb": 3.63, "Zr": 3.63}, "method": "Learned potentials made this structure. NEP89 quenched the two films, and PET-MAD relaxed them, and then, with every mass set to 25 u, melted the middle of the stack at 5000 K, held it at 3200 K for 4.5 ps, cooled it to 1400 K in 9 ps and then to 100 K, and relaxed it. r²SCAN at 500 eV (PAW, Γ point, dipole correction) then relaxed it for up to 12 steps, towards 0.12 eV/Å. Atoms tagged 0 stayed where the potentials put them, and those tagged 2 moved as one body. The undoped stacks' and crystalline oxides' values were calculated beforehand in the DFT code, with the same PAW files. A threshold shift is the vacuum step of a blank, which is the same stack with a layer of HfO₂, less this stack's.", "check_against_measurements": "This method missed its check: for six elements, differences between mean shifts were 0.32 V off, where 0.25 was allowed and predicting no change gives 0.44. That supports a large change's direction, and not its size. The other quantities are unchecked. No measured shift was compared for Nb. No measured shift was compared for Zr.", "limits": "There is no silicon channel, gate metal or fixed charge, and the layer was put at the interface by hand. The potentials have no explicit long-range electrostatics. PET-MAD's energies favour large dipoles more than r²SCAN's do, so it probably exaggerates differences between layers. The slab's free faces can set its gap. The melt's height is fixed by an assumed volume for each oxide, which the added thickness mostly repeats.", "note": "This is one small glass. Its step scatters from glass to glass by 0.6 to 1.2 V, depending on the layer, so only the mean of many is a prediction. A state's shares are as the DFT code divides it among the atoms, and another division would give other shares.", "zero_of_the_shifts": "The blank only adds HfO₂ to HfO₂, which should shift nothing, yet its vacuum step lies 0.26 ± 0.05 V from that of the stack with no layer, for an unknown cause. So the zero of these shifts is unsure by about that much, and those from the blank were mostly more negative than the measured ones. This layer's mean shift is negative from the blank and positive from the stack with no layer, so the calculation doesn't show which way it moves a threshold.", "threshold_shift_of_all_cells_V": {"mean": -0.132, "standard_error": 0.067, "cells": 126, "mean_from_the_stack_with_no_layer": 0.133}, "r2SCAN": {"vacuum_step_hafnia_less_silica_eV": -1.395, "slab_gap_eV": 3.189, "highest_filled_state_shares": {"O": 0.95, "Si": 0.0, "Hf": 0.05, "Nb": 0.0, "Zr": 0.0}, "lowest_empty_state_shares": {"O": 0.31, "Si": 0.0, "Hf": 0.04, "Nb": 0.62, "Zr": 0.03}, "threshold_shift_V": 0.388, "largest_force_left_eV_per_angstrom": 0.094, "dopants": {"Nb": {"effective_coordination_number": 4.51, "oxygen_bond_angstrom": 1.907, "share_of_its_oxygens_on_Si": 0.18, "share_of_its_oxygens_on_Hf": 0.53}, "Zr": {"effective_coordination_number": 5.33, "oxygen_bond_angstrom": 2.095, "share_of_its_oxygens_on_Si": 0.25, "share_of_its_oxygens_on_Hf": 0.6}}, "Si_O_Si_bridges": 44, "oxygens_on_one_Si": 8, "O_O_bonds": 0}, "structure_from_the_learned_potentials": {"cell_angstrom": [10.5, 10.5, 30.0], "elements": "O Si O Si O O O O O O Si O Si O O O O Si O Si O O O Si O O Si O O O O Si Si Si O O Si O Si O O O O O O O Si Si Si O Si O Si Si O Si O O O O Si O Si Si O O O O O O Si O O Hf O O Hf Hf Hf Hf O Hf O O Hf O Hf Hf Hf Hf O Hf O O O Hf O O Hf Hf O O O O O O O O O O O Hf Hf O O O O O Hf O Hf Hf O Hf Hf O O O Hf O O O O O O O Hf O O O O O O O O O O Nb O O O O Zr O Zr Nb O O Nb O Zr Zr O O O O O Nb O O", "tags": "01110011101001001010010001100110000011100011000111010000011110111111101121121222211212222111122112211222212212121121222121121112222112111112121111111111111111111111111111", "positions_angstrom": [[3.092, 1.121, 7.839], [0.236, 8.631, 11.886], [5.212, 5.986, 10.224], [5.736, 9.232, 11.037], [2.183, 6.984, 6.048], [3.866, 6.94, 8.089], [1.867, 2.212, 9.813], [10.268, 7.603, 10.687], [2.71, 0.736, 11.822], [9.058, 6.115, 8.757], [2.712, 9.808, 10.99], [5.565, 9.463, 7.681], [1.804, 0.98, 8.805], [0.4, 5.014, 10.194], [3.583, 2.873, 6.025], [0.832, 9.074, 6.687], [9.332, 1.948, 10.752], [8.568, 6.41, 7.247], [1.923, 10.088, 9.607], [7.041, 9.083, 8.242], [3.903, 4.361, 8.322], [10.409, 8.249, 13.413], [1.005, 6.893, 8.36], [4.42, 4.039, 6.808], [9.868, 6.897, 6.357], [5.926, 7.918, 11.96], [5.886, 1.698, 11.299], [9.535, 0.22, 5.678], [8.294, 2.97, 8.308], [2.39, 3.572, 11.771], [5.908, 0.152, 11.828], [8.001, 0.454, 6.211], [0.483, 0.132, 6.413], [3.167, 1.306, 6.234], [6.786, 10.088, 5.473], [8.024, 4.979, 6.624], [1.691, 4.953, 11.205], [2.299, 7.143, 14.517], [3.73, 6.47, 14.294], [7.524, 7.674, 7.489], [7.779, 2.079, 6.033], [0.487, 0.898, 7.86], [6.838, 9.052, 9.843], [8.703, 3.999, 13.105], [7.997, 10.326, 7.74], [5.934, 3.531, 7.015], [3.774, 6.914, 6.444], [8.145, 2.672, 9.881], [2.868, 2.194, 11.094], [9.658, 2.489, 15.523], [7.532, 3.424, 6.956], [4.893, 7.551, 14.776], [3.947, 5.738, 9.195], [5.308, 9.598, 6.084], [4.627, 8.132, 5.733], [0.841, 7.464, 6.836], [4.285, 0.281, 5.666], [6.845, 1.705, 10.001], [8.443, 1.012, 13.193], [10.163, 10.159, 11.659], [9.711, 1.15, 12.131], [4.343, 5.45, 5.98], [10.441, 6.436, 9.536], [5.424, 6.372, 11.808], [7.808, 4.07, 10.625], [2.133, 10.313, 14.898], [1.049, 5.462, 12.597], [2.755, 5.757, 10.294], [6.416, 2.762, 12.41], [1.712, 0.873, 5.602], [7.391, 4.081, 12.199], [4.446, 2.236, 10.775], [3.654, 3.115, 22.52], [6.526, 8.021, 19.336], [7.686, 4.839, 20.76], [8.855, 8.361, 24.475], [3.162, 0.003, 16.714], [10.152, 3.11, 24.103], [2.24, 8.362, 23.002], [4.904, 3.11, 24.104], [6.375, 10.11, 22.712], [8.938, 10.234, 20.37], [2.652, 10.126, 18.723], [8.904, 6.609, 22.517], [1.423, 8.259, 18.562], [8.854, 1.363, 24.474], [10.151, 6.61, 24.102], [10.153, 10.109, 24.103], [7.488, 1.36, 22.999], [6.716, 4.899, 18.672], [2.467, 8.409, 20.738], [0.991, 1.055, 19.234], [2.307, 8.661, 16.778], [8.904, 10.109, 22.517], [3.606, 8.363, 24.478], [9.231, 3.109, 17.375], [0.228, 6.863, 19.492], [3.605, 4.867, 24.479], [2.239, 4.863, 23.003], [3.673, 6.713, 20.418], [6.556, 5.434, 12.468], [0.796, 4.86, 24.525], [3.605, 1.364, 24.477], [8.855, 4.862, 24.475], [1.126, 6.612, 22.714], [10.237, 4.69, 20.679], [8.905, 3.111, 22.516], [6.048, 8.36, 24.523], [5.701, 7.65, 17.57], [6.377, 3.11, 22.714], [2.486, 5.086, 20.811], [4.903, 10.11, 24.104], [9.177, 2.904, 20.477], [8.049, 8.284, 20.838], [6.047, 1.36, 24.525], [0.293, 1.973, 13.063], [1.126, 3.111, 22.715], [1.126, 10.112, 22.715], [7.49, 4.86, 22.999], [1.57, 3.464, 14.961], [2.238, 1.362, 23.003], [9.097, 6.35, 20.498], [7.988, 6.58, 18.745], [7.488, 8.361, 23.0], [3.794, 10.269, 20.408], [2.456, 4.041, 17.815], [9.861, 5.715, 14.995], [3.654, 10.112, 22.519], [4.902, 6.61, 24.103], [6.375, 6.61, 22.712], [3.655, 6.613, 22.519], [5.481, 6.12, 19.723], [10.256, 1.263, 20.937], [0.797, 8.361, 24.527], [5.234, 3.969, 17.641], [7.632, 1.311, 20.792], [1.212, 4.985, 19.197], [2.38, 1.197, 20.757], [7.732, 7.426, 15.972], [0.797, 1.36, 24.527], [7.695, 3.148, 18.921], [6.047, 4.859, 24.525], [5.099, 0.857, 19.341], [1.335, 1.17, 17.147], [5.0, 8.563, 20.439], [0.288, 3.012, 18.999], [7.458, 9.779, 18.837], [6.036, 8.438, 15.918], [4.175, 9.255, 10.586], [7.49, 1.608, 16.608], [0.121, 9.661, 19.38], [10.226, 4.951, 17.623], [0.074, 4.23, 13.786], [7.177, 9.799, 15.024], [6.877, 1.186, 18.552], [8.363, 0.696, 15.06], [3.672, 1.969, 16.098], [2.619, 6.614, 18.701], [3.707, 3.774, 16.549], [9.986, 10.367, 15.332], [0.989, 8.501, 15.105], [1.039, 1.567, 15.12], [3.918, 5.139, 15.216], [10.485, 7.712, 16.879], [7.886, 4.706, 16.923], [5.08, 9.974, 16.57], [9.168, 1.272, 18.652], [9.142, 6.298, 16.547], [1.877, 8.714, 11.81], [4.087, 6.183, 12.732]]}, "structure_after_r2SCAN": {"cell_angstrom": [10.5, 10.5, 30.0], "elements": "O Si O Si O O O O O O Si O Si O O O O Si O Si O O O Si O O Si O O O O Si Si Si O O Si O Si O O O O O O O Si Si Si O Si O Si Si O Si O O O O Si O Si Si O O O O O O Si O O Hf O O Hf Hf Hf Hf O Hf O O Hf O Hf Hf Hf Hf O Hf O O O Hf O O Hf Hf O O O O O O O O O O O Hf Hf O O O O O Hf O Hf Hf O Hf Hf O O O Hf O O O O O O O Hf O O O O O O O O O O Nb O O O O Zr O Zr Nb O O Nb O Zr Zr O O O O O Nb O O", "tags": "01110011101001001010010001100110000011100011000111010000011110111111101121121222211212222111122112211222212212121121222121121112222112111112121111111111111111111111111111", "positions_angstrom": [[3.092, 1.121, 7.839], [0.253, 8.59, 11.804], [5.23, 5.949, 10.199], [5.745, 9.181, 11.031], [2.183, 6.984, 6.048], [3.866, 6.94, 8.089], [1.871, 2.196, 9.828], [10.288, 7.538, 10.651], [2.759, 0.698, 11.807], [9.058, 6.115, 8.757], [2.735, 9.772, 10.966], [5.565, 9.463, 7.681], [1.804, 0.98, 8.805], [0.432, 4.941, 10.122], [3.583, 2.873, 6.025], [0.832, 9.074, 6.687], [9.448, 1.954, 10.652], [8.568, 6.41, 7.247], [1.949, 10.079, 9.588], [7.041, 9.083, 8.242], [3.903, 4.361, 8.322], [10.324, 8.198, 13.292], [1.005, 6.893, 8.36], [4.42, 4.039, 6.808], [9.868, 6.897, 6.357], [5.935, 7.863, 11.946], [5.91, 1.624, 11.278], [9.535, 0.22, 5.678], [8.294, 2.97, 8.308], [2.515, 3.553, 11.729], [5.91, 0.091, 11.836], [8.001, 0.454, 6.211], [0.483, 0.132, 6.413], [3.167, 1.306, 6.234], [6.786, 10.088, 5.473], [8.024, 4.979, 6.624], [1.712, 4.879, 11.157], [2.161, 7.009, 14.361], [3.624, 6.411, 14.185], [7.524, 7.674, 7.489], [7.779, 2.079, 6.033], [0.487, 0.898, 7.86], [6.85, 9.026, 9.841], [8.652, 3.862, 13.113], [7.997, 10.326, 7.74], [5.934, 3.531, 7.015], [3.774, 6.914, 6.444], [8.186, 2.638, 9.868], [2.927, 2.151, 11.064], [9.697, 2.339, 15.371], [7.532, 3.424, 6.956], [4.713, 7.593, 14.635], [3.947, 5.738, 9.195], [5.308, 9.598, 6.084], [4.627, 8.132, 5.733], [0.841, 7.464, 6.836], [4.285, 0.281, 5.666], [6.935, 1.619, 10.035], [8.475, 0.944, 12.993], [10.228, 10.124, 11.519], [9.789, 1.106, 12.002], [4.343, 5.45, 5.98], [10.459, 6.382, 9.509], [5.432, 6.322, 11.783], [7.804, 4.007, 10.64], [2.079, 10.087, 14.795], [1.001, 5.313, 12.54], [2.75, 5.761, 10.284], [6.356, 2.711, 12.404], [1.712, 0.873, 5.602], [7.352, 4.01, 12.201], [4.491, 2.136, 10.68], [3.37, 2.808, 22.291], [6.275, 7.717, 19.123], [7.418, 4.528, 20.53], [8.571, 8.055, 24.245], [3.061, -0.239, 16.63], [9.868, 2.804, 23.874], [1.956, 8.056, 22.773], [4.62, 2.804, 23.875], [6.091, 9.804, 22.483], [8.659, 9.964, 20.131], [2.442, 9.841, 18.588], [8.62, 6.303, 22.288], [1.203, 7.997, 18.43], [8.57, 1.057, 24.245], [9.868, 6.303, 23.873], [9.869, 9.803, 23.874], [7.205, 1.054, 22.77], [6.418, 4.588, 18.328], [2.203, 8.092, 20.518], [0.767, 0.792, 19.077], [2.186, 8.438, 16.663], [8.62, 9.803, 22.288], [3.322, 8.057, 24.249], [8.988, 2.858, 17.156], [-0.023, 6.595, 19.327], [3.321, 4.561, 24.249], [1.955, 4.557, 22.774], [3.427, 6.407, 20.194], [6.554, 5.384, 12.466], [0.512, 4.554, 24.296], [3.321, 1.057, 24.248], [8.571, 4.556, 24.246], [0.843, 6.306, 22.484], [9.962, 4.387, 20.453], [8.621, 2.804, 22.287], [5.764, 8.053, 24.293], [5.458, 7.523, 17.329], [6.093, 2.804, 22.485], [2.235, 4.778, 20.591], [4.619, 9.803, 23.874], [8.849, 2.622, 20.24], [7.776, 7.99, 20.61], [5.764, 1.054, 24.296], [0.36, 1.899, 12.97], [0.842, 2.804, 22.486], [0.842, 9.806, 22.485], [7.206, 4.554, 22.77], [1.585, 3.408, 14.92], [1.955, 1.056, 22.774], [8.82, 6.039, 20.274], [7.731, 6.295, 18.503], [7.205, 8.055, 22.77], [3.592, 9.996, 20.219], [2.238, 3.787, 17.621], [9.764, 5.623, 14.876], [3.37, 9.806, 22.29], [4.619, 6.304, 23.874], [6.091, 6.304, 22.483], [3.371, 6.307, 22.289], [5.221, 5.836, 19.421], [9.972, 1.002, 20.705], [0.513, 8.055, 24.297], [4.966, 3.674, 17.285], [7.354, 1.013, 20.571], [0.954, 4.706, 19.004], [2.144, 0.914, 20.571], [7.554, 7.261, 15.834], [0.513, 1.054, 24.298], [7.36, 2.852, 18.65], [5.764, 4.553, 24.296], [4.855, 0.594, 19.124], [1.248, 0.913, 17.03], [4.735, 8.257, 20.218], [0.002, 2.722, 18.753], [7.202, 9.483, 18.589], [5.948, 8.373, 15.755], [4.192, 9.203, 10.565], [7.42, 1.476, 16.294], [-0.12, 9.42, 19.174], [9.977, 4.727, 17.45], [0.026, 4.108, 13.738], [7.188, 9.646, 14.842], [6.597, 0.854, 18.187], [8.363, 0.552, 14.837], [3.326, 1.725, 15.782], [2.361, 6.32, 18.495], [3.366, 3.582, 16.238], [9.981, 10.25, 15.189], [0.855, 8.339, 15.015], [1.118, 1.41, 15.021], [3.81, 5.092, 15.113], [10.296, 7.533, 16.756], [7.675, 4.48, 16.656], [5.108, 9.987, 16.508], [8.842, 0.992, 18.431], [8.948, 6.11, 16.422], [1.894, 8.671, 11.775], [4.065, 6.116, 12.65]]}, "run_times": ["melt and quench of 2 cells with the learned potential PET-MAD, 64 runs (170 atoms): 2,002 to 7,638 s each on 4 vCPUs (AMD EPYC, Intel Xeon).", "r²SCAN relaxation, 128 runs (170 atoms): 120 to 1,322 s each on 16 vCPUs (AMD EPYC, Intel Xeon).", "HSE06 single point, 4 runs (170 atoms): 693 to 792 s each on 16 vCPUs (AMD EPYC)."]}